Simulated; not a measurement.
{"property": "hyperfine couplings of a paramagnetic defect, as ESR and ENDOR would see them", "host": "wurtzite AlN", "formula": "AlN", "defect": "Ca on a site of Al next to Ca on a site of Al", "symbol": "Ca_Al–Ca_Al", "charge": 0, "spin_S": "1", "method": "Every coupling is calculated by DFT, and not measured, in the plane-wave PAW program VASP 6.6.1 (a patched build), with the tensors as in Szász, Hornos, Marsman and Gali (Phys. Rev. B 88, 075202). Each is under its method's name: the screened hybrid HSE06; DD-PBE0, an unscreened hybrid with a share of 1/ε∞ = 0.236 of exact exchange (with ε∞ from r²SCAN in our DFT code); the meta-GGA r²SCAN; or the GGA PBEsol. With less exact exchange a trapped carrier tends to spread further. The cell has 160 sites, on r²SCAN's lattice from our DFT code, with the Γ point alone, a cutoff of 400 eV and the PAW files Al_GW, Ca_sv_GW and N. The starting structure and the spin came from an earlier search over sites, shapes and spins, in r²SCAN and HSE06 in our DFT code. HSE06 relaxed it at that spin, aiming at forces under 0.05 eV/Å. Each method was then made self-consistent at that one structure and spin, from HSE06's orbitals. To show the one k-point's error, which is probably smaller in the hybrids, PBEsol was also run on a 2×2×2 Monkhorst–Pack mesh. The contact term includes VASP's perturbative term for the core's polarisation at N, which VASP finds with a GGA's potential in every method. It leaves out the frozen core's polarisation at Al and Ca. No zero-field splitting is given, since this method can't give one for spins on heavier atoms or on separate anions. The calculation is scalar-relativistic, with no spin–orbit coupling, and so has no g shift and no orbital term. It has no vibrations either. Nuclear spins, moments and abundances are from EasySpin's table, after Stone (IAEA INDC(NDS)-0658 and 0650).", "lab_check": "For nuclei other than transition-metal guests' own, the method passed its check against 73 measured couplings of 45 centres: HSE06's median error in a coupling's size was 7%, with 65 within 30%. DD-PBE0's was 7%, r²SCAN's 10% and PBEsol's 19%. HSE06's median error in 16 measured quadrupole couplings' sizes was 8%, and 58 of 71 centres had the point group of their source's model. Signs weren't checked, and many of the measured values were read from abstracts or from others' tables. Another 8 measured centres have no finished calculation.", "known_error": "In tests in HSE06 on a few centres, the largest coupling of the atom with the most spin changed by up to 7% in a cell twice as large (5 centres, in SiC, AlN, Si₃N₄ and HfO₂), by up to 3% with a higher cutoff and finer grids (9 centres), and by under 1% when relaxed further (10). In the first two of those tests, weaker couplings changed by up to 11% and 6%. All of those were at the Γ point. For five more centres in smaller cells of InGaZnO₄, In₂O₃ and ZnO, three of them at a mean-value point, the higher cutoff and finer grids changed none by over 4%. In narrower gaps the spin reaches further, and the errors are larger: for Se⁺ in Si, in PBEsol, 512 sites on a mesh changed the nearest Si's coupling by about 20%, and a weaker one by over a factor of two. Each PAW file was tested on a few small radicals or free ions, against all-electron X2C in PySCF in the same functional, with the coupling's operator by our own code. Each isotope below has VASP's error in a for the worst test with s-like spin, and for the worst with pure p or d spin, whose a comes from polarisation alone, where there was such a test. Those errors are percentages of the all-electron HSE06 value, and a positive one lies on the side away from zero. With p or d spin, much of r²SCAN's and PBEsol's difference from HSE06 in a is this error in the core's treatment, so b and the atoms' spins compare the functionals more fairly. The field gradients weren't tested in that way. Quadrupole couplings of B, Zn, Ga, Ge and In may be somewhat off. Searching 61 defects again, with three times the random moves, found a lower state at 7 of their 183 stable charges (4%).", "definitions": "Couplings are for H = S·A·I, with the state's whole spin S, and include the sign of the isotope's magnetic moment. The isotropic part a is the contact term. The axial part b is half of the dipolar principal value of largest size, so an axial tensor has a + 2b along its axis and a − b across it. At g = 2, 28.0 MHz splits a line by 1 mT. Vzz is the electric field gradient's principal value of largest size, and η is |Vxx − Vyy|/|Vzz|. In the methods other than HSE06, b and Vzz are from the principal values whose axes lie nearest to HSE06's. An atom's spin is the net spin, in electrons, of all the space that is nearer to it than to any other atom, so a vacancy's is shared among its neighbours. The parts by angular momentum are those within its PAW sphere, which misses much of a diffuse orbital and can take in some of a neighbour's. Places are in Å from the defect's middle. They and the axes are in the Cartesian frame of the primitive cell below. A small v is a vacancy.", "notes": ["The quadrupole coupling of Al may be somewhat too small, through its PAW file."], "structure_in_HSE06": {"in_words": "One Ca lies on a 4-fold site of Al, with 4 N at 2.18 to 2.25 Å. One Ca lies on a 4-fold site of Al, with 5 N at 2.16 to 2.70 Å. Those two atoms are 3.18 Å apart.", "atoms_as_element_x_y_z_spin": ["Ca 0.80 -0.42 1.31 0.05", "Ca -0.80 0.42 -1.31 0.05", "N -0.69 2.53 -1.73 0.02", "N 2.66 0.58 0.76 0.02", "N 1.10 -0.60 -1.64 0.02", "N 0.86 -2.54 0.76 0.01", "N -2.64 -0.68 -1.79 0.74", "N -1.09 0.66 0.93 0.78", "N 0.84 -0.45 3.56 0.01"]}, "spin_on_all_atoms_by_element": {"HSE06": {"Al": -0.01, "Ca": 0.1, "N": 1.91}, "DD-PBE0": {"Al": -0.01, "Ca": 0.1, "N": 1.91}, "r²SCAN": {"Al": -0.01, "Ca": 0.1, "N": 1.91}, "PBEsol": {"Al": 0.03, "Ca": 0.1, "N": 1.87}, "PBEsol on the mesh": {"Al": 0.03, "Ca": 0.1, "N": 1.87}}, "isotopes": {"⁴³Ca": {"I": "7/2", "γ/2π_MHz/T": -2.869, "Q_barn": -0.0408, "natural_abundance_percent": 0.135, "tests_on_radicals": {"with s-like spin": {"all_electron_a_in_HSE06_MHz": -299, "VASP's_error_percent": {"HSE06": 2, "r²SCAN": 3, "PBEsol": 3}}, "VASP's_error_in_b_in_HSE06_percent": -3}}, "¹⁴N": {"I": "1", "γ/2π_MHz/T": 3.078, "Q_barn": 0.02044, "natural_abundance_percent": 99.632, "tests_on_radicals": {"with s-like spin": {"all_electron_a_in_HSE06_MHz": 127, "VASP's_error_percent": {"HSE06": 2, "r²SCAN": 13, "PBEsol": 5}}, "with pure p spin": {"all_electron_a_in_HSE06_MHz": 26.2, "VASP's_error_percent": {"HSE06": 6, "r²SCAN": 67, "PBEsol": 22}}, "VASP's_error_in_b_in_HSE06_percent": 3}}, "²⁷Al": {"I": "5/2", "γ/2π_MHz/T": 11.103, "Q_barn": 0.1466, "natural_abundance_percent": 100.0, "tests_on_radicals": {"with s-like spin": {"all_electron_a_in_HSE06_MHz": 640, "VASP's_error_percent": {"HSE06": -1, "r²SCAN": -5, "PBEsol": 0}}, "with pure p spin": {"all_electron_a_in_HSE06_MHz": -118, "VASP's_error_percent": {"HSE06": 4, "r²SCAN": 11, "PBEsol": -4}}, "VASP's_error_in_b_in_HSE06_percent": 0}}}, "about_the_shells": "No symmetry was imposed on the runs. The approximate point group has those of the crystal's operations that keep the nearby atoms within 0.07 Å (0.2 Å in a flexible network, if its bonds match), and the main spins and their couplings within 15%, in HSE06 or on a mesh if one was run. Spins and tensors are averaged over it, since the supercell and its k-point often have less symmetry than the defect. Where they split like nuclei by more than that, the group found is too low. A shell is the nuclei of one element that lie about as far from the defect's middle and whose principal values match within about 5% of the largest, by symmetry or by chance. Its values are their mean, and its place, neighbours and axis are those of one of them. Only the defect's own atoms, those with the most spin and the most strongly coupled are given, and none that lies nearly as close to the defect's image in the next cell. The values are for one frozen structure, whose spin can be gathered on fewer atoms than ESR finds. A real centre that hops or tunnels between like distortions shows their average, and one on another of the host's sites may differ.", "approximate_point_group": "C1", "shells": [{"nucleus": "⁴³Ca", "count": 1, "role": "the defect's own", "place_Å": "0.80 -0.42 1.31", "from_the_nearest_atom_with_the_most_spin_Å": 2.21, "neighbours": "4 N at 2.18 to 2.25 Å", "spin_on_each_atom": {"HSE06": 0.046, "DD-PBE0": 0.046, "r²SCAN": 0.046, "PBEsol": 0.047, "PBEsol on the mesh": 0.046}, "spin_in_its_sphere_in_HSE06": {"s": 0.005, "p": 0.013, "d": 0.03}, "isotropic_a_MHz": {"HSE06": -8.61, "DD-PBE0": -8.36, "r²SCAN": -5.41, "PBEsol": 1.5, "PBEsol on the mesh": -0.46}, "axial_b_MHz": {"HSE06": -4.05, "DD-PBE0": -4.07, "r²SCAN": -4.18, "PBEsol": -4.36, "PBEsol on the mesh": -4.06}, "principal_values_in_HSE06_MHz": [-16.7, -4.58, -4.52], "axis_of_b_in_HSE06": "0.89 -0.45 0.09", "quadrupole_coupling_eQVzz/h_MHz": {"HSE06": -3.3, "DD-PBE0": -3.31, "r²SCAN": -3.14, "PBEsol": -3.14, "PBEsol on the mesh": -3.02}, "η_in_HSE06": 0.62}, {"nucleus": "⁴³Ca", "count": 1, "role": "the defect's own", "place_Å": "-0.80 0.42 -1.31", "from_the_nearest_atom_with_the_most_spin_Å": 2.27, "neighbours": "5 N at 2.16 to 2.70 Å", "spin_on_each_atom": {"HSE06": 0.052, "DD-PBE0": 0.052, "r²SCAN": 0.05, "PBEsol": 0.052, "PBEsol on the mesh": 0.052}, "spin_in_its_sphere_in_HSE06": {"s": 0.002, "p": 0.016, "d": 0.034}, "isotropic_a_MHz": {"HSE06": -5.8, "DD-PBE0": -5.55, "r²SCAN": -1.48, "PBEsol": 3.97, "PBEsol on the mesh": 2.14}, "axial_b_MHz": {"HSE06": -4.33, "DD-PBE0": -4.34, "r²SCAN": -4.47, "PBEsol": -4.57, "PBEsol on the mesh": -4.11}, "principal_values_in_HSE06_MHz": [-14.5, -2.19, -0.74], "axis_of_b_in_HSE06": "0.87 0.48 0.10", "quadrupole_coupling_eQVzz/h_MHz": {"HSE06": 3.56, "DD-PBE0": 3.57, "r²SCAN": 3.36, "PBEsol": 3.41, "PBEsol on the mesh": 3.06}, "η_in_HSE06": 0.83}, {"nucleus": "¹⁴N", "count": 1, "place_Å": "-2.64 -0.68 -1.79", "from_the_nearest_atom_with_the_most_spin_Å": 3.4, "neighbours": "3 Al at 1.90 to 1.95 Å and 1 Ca at 2.19 Å", "spin_on_each_atom": {"HSE06": 0.739, "DD-PBE0": 0.736, "r²SCAN": 0.668, "PBEsol": 0.526, "PBEsol on the mesh": 0.52}, "spin_in_its_sphere_in_HSE06": {"s": 0.018, "p": 0.489}, "isotropic_a_MHz": {"HSE06": 12.1, "DD-PBE0": 11.8, "r²SCAN": 20.7, "PBEsol": 7.47, "PBEsol on the mesh": 7.34}, "core's_part_of_a_in_HSE06_MHz": -17.6, "axial_b_MHz": {"HSE06": 17.7, "DD-PBE0": 17.7, "r²SCAN": 16.4, "PBEsol": 12.4, "PBEsol on the mesh": 12.3}, "principal_values_in_HSE06_MHz": [47.5, -5.71, -5.58], "axis_of_b_in_HSE06": "0.84 0.46 0.31", "quadrupole_coupling_eQVzz/h_MHz": {"HSE06": 4.92, "DD-PBE0": 4.9, "r²SCAN": 4.29, "PBEsol": 3.02, "PBEsol on the mesh": 2.96}, "η_in_HSE06": 0.03}, {"nucleus": "¹⁴N", "count": 1, "role": "the one with the most spin in HSE06", "place_Å": "-1.09 0.66 0.93", "neighbours": "2 Al at 1.84 to 1.85 Å and 2 Ca at 2.21 to 2.27 Å", "spin_on_each_atom": {"HSE06": 0.779, "DD-PBE0": 0.776, "r²SCAN": 0.729, "PBEsol": 0.601, "PBEsol on the mesh": 0.607}, "spin_in_its_sphere_in_HSE06": {"s": 0.017, "p": 0.502}, "isotropic_a_MHz": {"HSE06": 9.39, "DD-PBE0": 9.18, "r²SCAN": 19.5, "PBEsol": 6.52, "PBEsol on the mesh": 6.62}, "core's_part_of_a_in_HSE06_MHz": -17.9, "axial_b_MHz": {"HSE06": 18.0, "DD-PBE0": 18.0, "r²SCAN": 17.3, "PBEsol": 13.8, "PBEsol on the mesh": 13.9}, "principal_values_in_HSE06_MHz": [45.4, -8.8, -8.42], "axis_of_b_in_HSE06": "0.77 -0.44 0.46", "quadrupole_coupling_eQVzz/h_MHz": {"HSE06": 5.82, "DD-PBE0": 5.81, "r²SCAN": 5.42, "PBEsol": 4.31, "PBEsol on the mesh": 4.36}, "η_in_HSE06": 0.29}, {"nucleus": "²⁷Al", "count": 1, "place_Å": "-3.93 0.48 -1.02", "from_the_nearest_atom_with_the_most_spin_Å": 3.45, "neighbours": "4 N at 1.85 to 1.90 Å", "spin_on_each_atom": {"HSE06": -0.007, "DD-PBE0": -0.007, "r²SCAN": -0.008, "PBEsol": -0.002, "PBEsol on the mesh": -0.002}, "spin_in_its_sphere_in_HSE06": {"s": -0.003, "p": -0.006, "d": 0.003}, "isotropic_a_MHz": {"HSE06": -15.1, "DD-PBE0": -15.1, "r²SCAN": -14.0, "PBEsol": -10.6, "PBEsol on the mesh": -10.5}, "axial_b_MHz": {"HSE06": 0.36, "DD-PBE0": 0.36, "r²SCAN": 0.27, "PBEsol": 0.26, "PBEsol on the mesh": 0.24}, "principal_values_in_HSE06_MHz": [-15.7, -15.3, -14.4], "axis_of_b_in_HSE06": "0.82 -0.54 -0.22", "quadrupole_coupling_eQVzz/h_MHz": {"HSE06": 6.37, "DD-PBE0": 6.36, "r²SCAN": 5.59, "PBEsol": 4.9, "PBEsol on the mesh": 4.88}, "η_in_HSE06": 0.86}, {"nucleus": "²⁷Al", "count": 2, "place_Å": "-2.39 -0.50 1.54", "from_the_nearest_atom_with_the_most_spin_Å": 1.84, "neighbours": "4 N at 1.84 to 1.89 Å", "spin_on_each_atom": {"HSE06": -0.002, "DD-PBE0": -0.002, "r²SCAN": -0.004, "PBEsol": 0.0, "PBEsol on the mesh": 0.0}, "spin_in_its_sphere_in_HSE06": {"s": -0.003, "p": -0.006, "d": 0.004}, "isotropic_a_MHz": {"HSE06": -14.4, "DD-PBE0": -14.3, "r²SCAN": -14.1, "PBEsol": -10.7, "PBEsol on the mesh": -10.8}, "axial_b_MHz": {"HSE06": 0.52, "DD-PBE0": 0.52, "r²SCAN": 0.37, "PBEsol": 0.38, "PBEsol on the mesh": 0.37}, "principal_values_in_HSE06_MHz": [-15.3, -14.7, -13.4], "axis_of_b_in_HSE06": "0.62 0.65 -0.44", "quadrupole_coupling_eQVzz/h_MHz": {"HSE06": 4.39, "DD-PBE0": 4.38, "r²SCAN": 3.99, "PBEsol": 3.76, "PBEsol on the mesh": 3.78}, "η_in_HSE06": 0.68}, {"nucleus": "²⁷Al", "count": 1, "place_Å": "-2.28 -2.39 -1.02", "from_the_nearest_atom_with_the_most_spin_Å": 3.81, "neighbours": "4 N at 1.86 to 1.90 Å", "spin_on_each_atom": {"HSE06": -0.004, "DD-PBE0": -0.004, "r²SCAN": -0.005, "PBEsol": -0.002, "PBEsol on the mesh": -0.002}, "spin_in_its_sphere_in_HSE06": {"s": -0.003, "p": -0.006, "d": 0.003}, "isotropic_a_MHz": {"HSE06": -13.4, "DD-PBE0": -13.3, "r²SCAN": -12.5, "PBEsol": -9.09, "PBEsol on the mesh": -8.96}, "axial_b_MHz": {"HSE06": 0.36, "DD-PBE0": 0.37, "r²SCAN": 0.24, "PBEsol": 0.22, "PBEsol on the mesh": 0.21}, "principal_values_in_HSE06_MHz": [-14.0, -13.6, -12.7], "axis_of_b_in_HSE06": "-0.20 0.95 -0.25", "quadrupole_coupling_eQVzz/h_MHz": {"HSE06": 6.16, "DD-PBE0": 6.15, "r²SCAN": 5.41, "PBEsol": 4.75, "PBEsol on the mesh": 4.68}, "η_in_HSE06": 0.81}, {"nucleus": "²⁷Al", "count": 1, "place_Å": "-2.32 -0.50 -3.70", "from_the_nearest_atom_with_the_most_spin_Å": 4.93, "neighbours": "4 N at 1.85 to 1.95 Å", "spin_on_each_atom": {"HSE06": -0.001, "DD-PBE0": -0.001, "r²SCAN": -0.002, "PBEsol": 0.002, "PBEsol on the mesh": 0.001}, "spin_in_its_sphere_in_HSE06": {"s": -0.002, "p": -0.005, "d": 0.003}, "isotropic_a_MHz": {"HSE06": -10.2, "DD-PBE0": -10.1, "r²SCAN": -9.85, "PBEsol": -7.12, "PBEsol on the mesh": -7.0}, "axial_b_MHz": {"HSE06": 0.46, "DD-PBE0": 0.46, "r²SCAN": 0.34, "PBEsol": 0.31, "PBEsol on the mesh": 0.32}, "principal_values_in_HSE06_MHz": [-10.8, -10.5, -9.29], "axis_of_b_in_HSE06": "-0.32 -0.17 0.93", "quadrupole_coupling_eQVzz/h_MHz": {"HSE06": 9.94, "DD-PBE0": 9.93, "r²SCAN": 9.11, "PBEsol": 8.26, "PBEsol on the mesh": 8.22}, "η_in_HSE06": 0.43}], "agreement_between_methods": {"about": "Each is against HSE06. The overlap is 1 − Σ|s − s′|/Σ(|s| + |s′|) over all atoms, and is 1 where their spins are the same. The counts and the mean are over the shells above that have a principal value of 5 MHz or more in HSE06, and the mean is of the changes' sizes, in the principal value whose axis lies nearest to that of HSE06's largest. DD-PBE0 has nearly HSE06's share of exact exchange in this host, so their agreement is little test.", "DD-PBE0": {"overlap_of_the_atoms'_spins": 1.0, "shells_with_the_same_sign_of_a": "8 of 8", "same_strongest_shell": true, "mean_change_in_the_largest_principal_value_percent": 1}, "r²SCAN": {"overlap_of_the_atoms'_spins": 0.94, "shells_with_the_same_sign_of_a": "8 of 8", "same_strongest_shell": false, "mean_change_in_the_largest_principal_value_percent": 13}, "PBEsol": {"overlap_of_the_atoms'_spins": 0.81, "shells_with_the_same_sign_of_a": "6 of 8", "same_strongest_shell": false, "mean_change_in_the_largest_principal_value_percent": 37}}, "host_crystal": {"space_group": "P6_3mc", "primitive_cell_Å": ["3.1071 0.0000 0.0000", "-1.5536 2.6908 0.0000", "0.0000 0.0000 4.9789"], "supercell_matrix": [[-4, 0, 0], [1, -2, 2], [2, 5, 0]], "nearest_image_Å": 12.4}, "run_times": ["a rough start in PBEsol or PBEsol+U, an HSE06 relaxation, and the couplings in HSE06 and then in the three other methods, and in PBEsol on a mesh, in VASP (160 atoms): 3,032 s on 16 vCPUs (AMD EPYC)."]}